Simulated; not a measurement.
{"formula": "MgCr3(SO4)6", "space_group": "R3", "property": "Bader charges", "method": {"name": "r²SCAN+U (U = 1 eV on Cr), with Bader's analysis of the density", "program": "our DFT code", "known_error": "In our tests on over 100 crystals, our DFT code's and VASP's mean charges of an element differed by 0.01 e in the median, and by about 0.3 e at most, in perchlorates, where our DFT code's match a calculation with all the electrons."}, "notes": ["Sites are numbered by element in the order of the structure's list, and are given only where an element's atoms differ by 0.05 e or more.", "A Bader charge is not an oxidation state: in a salt it's usually smaller, and in an alloy it also counts how the atoms share the space.", "Our own script averages the atoms' charges, and gives any maximum of the density on a bond between two like atoms of a non-metal or metalloid to those atoms.", "The remaining notes are on the crystal's structure and ground state.", "In our tests on oxides, the gap in r²SCAN with a U missed measured ones by 0.5 eV on average, and was about as often too wide as too narrow.", "r²SCAN+U can choose the wrong magnetic order, or give one to a crystal that really has none."], "caution": "The crystal's structure or ground state is in some doubt; see the notes after the results.", "values": {"mean_charges_e": {"Mg": 1.8, "Cr": 2.08, "S": 4.14, "O": -1.37}, "charges_of_unlike_sites_e": {"Cr1": 2.05, "Cr2": 2.07, "Cr3": 2.13, "O1": -1.35, "O2": -1.43, "O3": -1.32, "O4": -1.38, "O5": -1.38, "O6": -1.35, "O7": -1.44, "O8": -1.32}, "mean_basin_volumes_Å3": {"Mg": 4.6, "Cr": 7.4, "S": 3.4, "O": 15.1}}, "structure": {"cell": {"a": 8.18, "c": 22.025}, "sites": [["Mg", "3a", 0, 0, -0.0008], ["Cr", "3a", 0, 0, 0.2084], ["Cr", "3a", 0, 0, 0.4956], ["Cr", "3a", 0, 0, 0.7027], ["S", "9b", -0.0002, 0.709, 0.102], ["S", "9b", 0.0543, 0.3782, 0.2696], ["O", "9b", 0.0456, 0.8302, 0.4442], ["O", "9b", 0.0801, 0.851, 0.0548], ["O", "9b", 0.085, 0.8617, 0.7523], ["O", "9b", 0.141, 0.6881, 0.8268], ["O", "9b", 0.1452, 0.4626, 0.2112], ["O", "9b", 0.1604, 0.4705, 0.9319], ["O", "9b", 0.1809, 0.4258, 0.6167], ["O", "9b", 0.2025, 0.4466, 0.3182]], "relaxed_in": "r²SCAN+U (U = 1 eV on Cr)", "starting_structure": "a calculated one from the Materials Project"}, "ground_state": {"method": "r²SCAN+U", "program": "our DFT code", "energy_above_hull_meV_per_atom": 16, "magnetic_order": "ferromagnetic"}, "notes_on_the_results": {"notes": ["The basins leave out 4% of the cell, where the density is under 0.001 electrons per bohr³.", "The remaining notes are on the crystal's structure and ground state.", "The Cr ions lie on a symmetry axis and, by a rough count from the net moment, may have their d level partly filled, and no run started from a Jahn–Teller distortion that alternates from ion to ion. So r²SCAN+U could have missed a gap that needs such a distortion, or an order of the orbitals or charges."]}, "run_times": {"this_property": ["Our DFT code, r²SCAN+U single point with Bader charges (34 atoms, 6×6×6 k-mesh, spin-polarised): 2.1 min on 16 vCPUs (AMD EPYC)."]}}